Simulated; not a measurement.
{"formula": "C11H16N6O6", "space_group": "P-1", "property": "spin–orbit splittings at the band edges", "method": {"name": "r²SCAN with spin–orbit coupling", "program": "dft", "known_error": "In our tests on 11 semiconductors with no atom heavier than tellurium, r²SCAN's split-off energies were typically 5% under the measured ones (in Carrier and Wei, arXiv:cond-mat/0403409), while its gaps are usually too narrow, and its spin splittings have had only one test against measurement (Sakano et al., arXiv:1205.3005)."}, "notes": ["The bands, and so the gap, were made self-consistent with spin–orbit coupling, with no atom moved.", "The crystal has an inversion, which with time reversal keeps every level twofold, so no band's spins are split.", "Coordinates of k are in the reciprocal axes of the conventional cell.", "The remaining notes are on the crystal's structure and ground state.", "In a crystal of molecules, the gap in r²SCAN+rVV10 was typically 35 to 45% narrower than by G₀W₀ in our tests."], "values": {"r²SCAN_gap_without_the_coupling_eV": 3.73, "r²SCAN_gap_with_the_coupling_eV": 3.73, "valence_top_at": "zone-boundary point k = (0, 0.5, 0)", "conduction_bottom_at": "near k = (0.21, −0.29, 0.17)", "valence_spin_splitting_meV": 0, "valence_spin_splitting_coefficient_α_eV_Å": 0, "conduction_spin_splitting_meV": 0, "conduction_spin_splitting_coefficient_α_eV_Å": 0}, "structure": {"cell": {"a": 6.714, "b": 8.905, "c": 12.134, "alpha": 94.92, "beta": 105.34, "gamma": 95.62}, "sites": [["C", "2i", 0.0728, 0.0148, 0.2617], ["C", "2i", 0.0884, 0.0932, 0.17], ["C", "2i", 0.1066, 0.0932, 0.3702], ["C", "2i", 0.1411, 0.2508, 0.1867], ["C", "2i", 0.1588, 0.251, 0.3882], ["C", "2i", 0.1615, 0.329, 0.0862], ["C", "2i", 0.1784, 0.3295, 0.2962], ["C", "2i", 0.1903, 0.332, 0.5059], ["C", "2i", 0.2744, 0.5444, 0.83], ["C", "2i", 0.3765, 0.7763, 0.7678], ["C", "2i", 0.3777, 0.7625, 0.9549], ["H", "2i", 0.0349, 0.8924, 0.2482], ["H", "2i", 0.0627, 0.0327, 0.0853], ["H", "2i", 0.0936, 0.0331, 0.4423], ["H", "2i", 0.1273, 0.7473, 0.4307], ["H", "2i", 0.1724, 0.3412, 0.8687], ["H", "2i", 0.18, 0.3476, 0.7223], ["H", "2i", 0.2213, 0.4515, 0.3089], ["H", "2i", 0.2502, 0.5214, 0.0396], ["H", "2i", 0.2781, 0.6261, 0.4573], ["H", "2i", 0.2929, 0.5656, 0.6634], ["H", "2i", 0.3672, 0.801, 0.6], ["H", "2i", 0.399, 0.7759, 0.1274], ["H", "2i", 0.3761, 0.1942, 0.6634], ["H", "2i", 0.3991, 0.7978, 0.3461], ["H", "2i", 0.4523, 0.9661, 0.698], ["H", "2i", 0.4736, 0.9442, 0.0791], ["O", "2i", 0.1207, 0.2605, 0.9892], ["O", "2i", 0.1393, 0.2549, 0.5803], ["O", "2i", 0.2297, 0.4754, 0.111], ["O", "2i", 0.2648, 0.4698, 0.5278], ["O", "2i", 0.2741, 0.7331, 0.4433], ["O", "2i", 0.4875, 0.8323, 0.2979], ["N", "2i", 0.2045, 0.3988, 0.8045], ["N", "2i", 0.3045, 0.6125, 0.9361], ["N", "2i", 0.3134, 0.6232, 0.7449], ["N", "2i", 0.4013, 0.8517, 0.6827], ["N", "2i", 0.4134, 0.8318, 0.0601], ["N", "2i", 0.4138, 0.8467, 0.8735]], "relaxed_in": "r²SCAN+rVV10", "starting_structure": "a measured one from the Crystallography Open Database"}, "ground_state": {"method": "r²SCAN+rVV10", "program": "dft", "energy_above_hull_meV_per_atom": 101, "magnetic_order": "none"}, "notes_on_the_results": {"notes": ["Without the coupling, neither edge is a threefold level that lies clear of the other bands, so no split-off energy is given.", "The remaining notes are on the crystal's structure and ground state.", "Its volume ends 9% smaller than in the measured structure from which it began. The calculation leaves out thermal and zero-point expansion."]}, "run_times": {"this_property": ["r²SCAN single point, 2 runs (78 atoms): 18 s (18 k-points) and 53 s (72 k-points) on 16 vCPUs (Intel Xeon).", "r²SCAN single point with band energies, 2 runs (78 atoms, 18 k-points): 27 s (bands at 80 k-points) and 33 s (bands at 38 k-points) on 16 vCPUs (Intel Xeon).", "r²SCAN+SOC single point with band energies (78 atoms, 18 k-points, with a search for the band edges over many further k-points): 89 s on 16 vCPUs (Intel Xeon).", "Together these used 59 vCPU-minutes."]}}